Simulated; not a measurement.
{"formula": "KScO2", "space_group": "R-3m", "property": "point defect", "of": {"defect": "Sc vacancy"}, "method": {"name": "HSE06 supercell at one k-point, with the atoms held where r²SCAN left them after a search in PBEsol, and corrected for its size", "program": "VASP 6.6.1, with our DFT code for the band gap and the permittivities, and pydefect 0.10.1 for the correction", "known_error": "This sort of defect wasn't checked systematically, but donors' levels deeper than 0.1 eV were 0.3 eV from measured ones on average, and anion vacancies' 0.5 eV; it binds localised holes less deeply than our study in r²SCAN, by up to 2 eV in the widest gaps."}, "notes": ["Charges from +3 to −3 were calculated, in a supercell of 64 atoms whose images lie 9.6 Å apart. There, at one mean-value k-point, away from Γ, VASP relaxed 51 defect structures with PBEsol, and then, with r²SCAN, the best at each charge that the defect held. A relaxation stops, often at its first step in the second functional, once it is predicted to gain under 4 meV more in the first or 8 meV in the second, and that gain is counted. One that runs out of steps may have up to 50 meV left. The size correction (after Kumagai and Oba) uses a static permittivity of 8.4 to 19.0 by axis.", "VASP then ran HSE06 on six of the defect's structures and on the perfect cell, with the atoms held. Those are the states that were stable in r²SCAN or might become so, and the hybrid hasn't tested any other charge. The valence-band top is the perfect cell's highest level, moved by r²SCAN's step from its k-point to the true top, and the gap of 5.4 eV is HSE06's by our DFT code.", "At a charge of −1 or above, the vacancy's holes can bond the anions around it in many ways. So further starting structures brought those anions together, or moved one towards the empty site. The most promising new structures, if any, were also relaxed in r²SCAN, and count where it finds them clearly lower. A still lower one isn't ruled out.", "Only the nearest neighbours are listed, so longer bonds may be left out.", "The remaining notes are on the crystal's structure and ground state.", "The gap in r²SCAN is typically 20 to 30% too narrow, by our tests."], "caution": "Some of these results are doubtful; see the notes after them.", "structure": {"cell": {"a": 3.213, "c": 18.314}, "sites": [["K", "3a", 0, 0, 0], ["Sc", "3b", 0, 0, 0.5], ["O", "6c", 0, 0, 0.226]], "relaxed_in": "r²SCAN", "starting_structure": "a calculated one from the Materials Project"}, "values": {"host_band_gap_eV": 5.36, "stable_charges": null, "transition_levels": [{"charges": "+2/+1", "above_valence_band_eV": null, "below_conduction_band_eV": null}, {"charges": "+1/-2", "above_valence_band_eV": null, "below_conduction_band_eV": null}, {"charges": "-2/-3", "above_valence_band_eV": 1.75, "below_conduction_band_eV": 3.61}]}, "ground_state": {"method": "r²SCAN", "program": "our DFT code", "energy_above_hull_meV_per_atom": 0, "magnetic_order": "none"}, "notes_on_the_results": {"notes": ["As the Fermi level rises through the gap, the defect's charge seems to go from +2 to +1, then −2, then −3. (+2/+1) isn't settled, and came out 0.47 eV above the valence-band top and 4.90 eV below the conduction-band bottom. (+1/−2) isn't settled: at a charge of −1, a further hole may well be held like the one before it, but this method can't show by how much. Whatever that state's energy, the charges 0 and −2 cross 1.26 eV above the valence-band top and 4.10 eV below the conduction-band bottom. The charge of +1 may not be stable at all, since the state at a charge of −1 may lie lower. (−2/−3) lies 1.75 eV above the valence-band top and 3.61 eV below the conduction-band bottom.", "Counting from the valence-band top, the study from r²SCAN's energies, in the same gap, has (+2/+1) at 0.66 eV; (+1/−2) unsettled at 1.08 eV; (−2/−3) at 2.12 eV. That study's energy at a charge of −2 isn't plain r²SCAN's, whose self-interaction tends to spread a carrier. The trapped hole's energy is taken from its orbital, as calculated in the same structure without that carrier. Not all of that study's levels are settled.", "At a charge of −3, its 6 nearest O (at first 2.15 Å away) move about 0.25 Å outwards. At a charge of −2, with one unpaired electron and 75% of the atoms' spin on one O, its 6 nearest O (at first 2.15 Å away) move about 0.25 Å outwards. At a charge of +1, one O atom nearby moves 1.9 Å, into the empty site, and then has 2 O at 1.49 Å. At a charge of +2, with one unpaired electron and 48% of the atoms' spin on one O, one O atom nearby moves 2.0 Å, into the empty site, and then has 2 O at 1.43 Å.", "At a charge of 0, HSE06 leaves a force of 1.6 eV/Å, net of any in the perfect cell, on an atom of a localised state that misses being stable by 0.24 eV, so that state might gain up to some tenths of an eV by relaxing. With self-interaction taken out, the study in r²SCAN traps a hole 2.12 eV from the valence-band top, at a charge of −2. Methods can differ by half an eV or more on such a carrier, even on one structure.", "These further numbers aren't settled. By HSE06's own states, at +2, +1, 0, −2 and −3, (+1/−2) lies 1.38 eV above the valence-band top.", "The study in r²SCAN has these doubts, which the hybrid hasn't tested. With the Fermi level at the conduction-band bottom, K on Sc's site and a distant vacancy of K together cost 0.7 eV less, so there this vacancy may turn into such a pair.", "HSE06 often makes so wide a gap too narrow, by a few tenths of an eV or, in the widest, by over 2 eV, so levels may lie further from one edge or both than is given, and one just inside the true gap may be missed."]}, "run_times": {"this_property": ["Our DFT code, r²SCAN single point (4 atoms, 196 k-points): 2 s on 4 vCPUs (AMD EPYC).", "Our DFT code, HSE06 single point with band energies (4 atoms, 100 k-points, bands at 4 k-points): 77 s on 16 vCPUs (Intel Xeon).", "Our DFT code, r²SCAN single point with band energies (4 atoms, 432 k-points, bands at 4 k-points): 4 s on 4 vCPUs (AMD EPYC).", "Our DFT code, r²SCAN DFPT Γ-point phonons, permittivity and Born charges with their ground state (4 atoms, 196 k-points, further k-points of its own for the field's response): 13 s on 4 vCPUs (AMD EPYC).", "pydefect, finite-size charge corrections, 67 runs: 2 to 5 s each on 4 vCPUs (AMD EPYC), summing to 2.8 min.", "Its runs, timed or not, include those on the perfect crystal, and the semilocal search for the defect's structures."]}}